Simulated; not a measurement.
{"formula": "Tb3Cu3Sb4", "space_group": "I-43d", "property": "Bader charges", "method": {"name": "r²SCAN, with Bader's analysis of the density", "program": "our DFT code", "known_error": "In our tests on ten compounds of lanthanides with 4f in the core, our DFT code's charge on the lanthanide was 0.03 to 0.08 e higher than VASP's, and no other element's differed by more."}, "notes": ["A Bader charge is not an oxidation state: in a salt it's usually smaller, and in an alloy it also counts how the atoms share the space.", "Our own script averages the atoms' charges, and gives any maximum of the density on a bond between two like atoms of a non-metal or metalloid to those atoms.", "The values leave out spin–orbit coupling.", "The remaining notes are on the crystal's structure and ground state.", "Tb is calculated as trivalent, with its 4f electrons held in the core, so their moment and levels are left out. Its PAW file is pslibrary's, regenerated with an added f projector that was set by agreement with VASP.", "With spin–orbit coupling a gap in r²SCAN is usually too narrow, so it needn't be nearer the real one than the gap without.", "The ground state's values with spin–orbit coupling are our DFT code's without it, plus the changes that VASP finds in r²SCAN, since our DFT code can't add it with our PAW files that hold 4f electrons in the core."], "caution": "The crystal's structure or ground state is in some doubt; see the notes after the results.", "values": {"mean_charges_e": {"Tb": 1.61, "Cu": -0.46, "Sb": -0.86}, "mean_basin_volumes_Å3": {"Tb": 17.5, "Cu": 15.8, "Sb": 29.7}}, "structure": {"cell": {"a": 9.564}, "sites": [["Tb", "12a", 0.375, 0, 0.25], ["Cu", "12b", 0.875, 0, 0.25], ["Sb", "16c", 0.0787, 0.0787, 0.0787]], "relaxed_in": "r²SCAN", "starting_structure": "a calculated one from the Materials Project"}, "ground_state": {"method": "r²SCAN", "program": "our DFT code", "energy_above_hull_meV_per_atom": 0, "magnetic_order_without_4f_moments": "none"}, "notes_on_the_results": {"notes": ["The remaining notes are on the crystal's structure and ground state.", "The ground state's band edges weren't searched for again with spin–orbit coupling, so its gap with that may be too wide.", "Without spin–orbit coupling, a narrow gap in r²SCAN of a compound of Sb, Te, Hg or Tl can be too wide as well as too narrow."]}, "run_times": {"this_property": ["Our DFT code, r²SCAN single point with Bader charges (20 atoms, 5×5×5 k-mesh): 62 s on 4 vCPUs (AMD EPYC)."]}}